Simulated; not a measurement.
{"formula": "IrSn", "space_group": "P6_3/mmc", "property": "a calculation that gave no result", "of": {"calculation": "a search for hops in a learned potential", "settings": {"ion": "Ir", "by": "vacancy"}}, "method": {"name": "a search for hops in a learned potential, for the crystal as relaxed in r²SCAN", "program": "UPET 0.3.1, and the DFT code"}, "structure": {"cell": {"a": 3.989, "c": 5.634}, "sites": [["Ir", "2a", 0, 0, 0], ["Sn", "2c", "1/3", "2/3", 0.25]], "relaxed_in": "r²SCAN", "starting_structure": "a measured one from the Crystallography Open Database"}, "ground_state": {"method": "r²SCAN", "program": "dft", "energy_above_hull_meV_per_atom": 0, "magnetic_order": "none"}, "notes_on_the_results": {"notes": ["No barrier is given for Ir by vacancies in all three directions, since the lowest path that was found between Ir's own sites needs a hop of 4.88 Å, while Sn's lie 2.70 Å from them, so that a cycle of jumps through those, which isn't tried, may be lower. So DFT had no sound path to calculate. The search ran in the learned potential PET-MAD, in a supercell of 48 atoms that repeats every 9.8 Å, with the crystal's lattice held. The vacancy and its saddles were then relaxed again in a cell of 288 atoms (16.9 Å), whose energies are given. Energies are counted from the vacancy's lowest form. The hops are one of 2.82 Å along c, with its saddle at 2.39 eV; one of 4.88 Å along ⟨201⟩, at 2.81 eV; one of 3.99 Å along a, at 2.87 eV. As the potential relaxes them, without DFT, the hops that it followed to a saddle cross the crystal in all three directions at 2.81 eV, which fails a check and may be far off. That figure doesn't count as a value. Every barrier, place, length and energy here, but the perfect crystal's, comes from structures that the learned potential relaxed and DFT didn't. In the supercell the potential has 2.39 eV for the saddle that limits its own easiest path, and on the same structures, with no atom moved, a second potential, PET-OMat, has 2.21 eV."]}, "run_times": {"this_calculation": ["The learned potential PET-MAD, relaxations and nudged elastic bands for a vacancy's hops (47 atoms, at least 3 paths, minima and saddles relaxed again with 287 atoms): 4.8 min on 16 vCPUs (AMD EPYC)."]}}